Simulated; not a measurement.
{"formula": "Cs3PaSn2Te6", "space_group": "C2/m", "property": "orbital make-up of the electronic states", "method": {"name": "r²SCAN+rVV10, with Löwdin's projections of the states", "program": "our DFT code", "known_error": "In our tests on 61 crystals, our DFT code and VASP agreed within 0.05 eV on a centre and 1 point on a share nine times in ten, but another choice of orbitals often changes a share by 10 to 60% of itself, and typically moves a centre by 0.1 eV, or by 0.3 for an early metal's d and 0.7 for a metal's p."}, "notes": ["Our DFT code projects the states on free atoms' orbitals, made orthogonal by Löwdin's method, and our own script averages over energy, so counts and shares are approximate.", "A shell's centre is the mean energy of the middle 80% of its filled states, over all its element's atoms, and its marks are the means around their 10% and 90% points. Its count includes its share of the bonds, so a formally empty shell has one too.", "Energies are from the valence-band top, and states are counted down to −12 eV, or −17 for Cs 5p, Pa 6d, Sn 5s, Sn 5p, Te 5s and Te 5p. A shell may have gaps between its marks, so its centre is a mean and needn't be a level. Weight in a distant band can pull a mark far out, and the centre too.", "In reality the 5f states of Pa are much changed by spin–orbit coupling and by correlation, which are left out, so their figures are only a rough guide.", "The shares of the highest filled and the lowest empty state are means over any states that are degenerate with them. Those within 0.3 eV can differ, since a flatter band nearby can outweigh that state.", "The rest of the states lies in shells that aren't named, such as most elements' outer s, or in no orbital, as between the atoms. Most metals' empty p shells aren't projected on, so their neighbours' counts and shares take in part of that weight.", "The empty d shell of Cs isn't projected on, so the other atoms' shares take in part of that weight.", "The d shell of Pa is wide enough to take in part of the neighbours' states, so its weight in the filled states can be too high.", "These states are calculated without spin–orbit coupling, which would split Cs 5p, Sn 5p and Te 5p.", "The remaining notes are on the crystal's structure and ground state.", "Few compounds of Pa have been made, so a missing competing phase is likelier than usual.", "Without spin–orbit coupling, a narrow gap in r²SCAN+rVV10 of a compound of Sb, Te, Hg or Tl can be too wide as well as too narrow.", "With spin–orbit coupling a gap in r²SCAN+rVV10 is usually too narrow, so it needn't be nearer the real one than the gap without."], "structure": {"cell": {"a": 8.022, "b": 13.857, "c": 9.075, "beta": 106.95}, "sites": [["Cs", "2a", 0, 0, 0], ["Cs", "4g", 0, 0.3249, 0], ["Pa", "2d", 0, 0.5, 0.5], ["Sn", "4h", 0, 0.1654, 0.5], ["Te", "4i", 0.2479, 0, 0.692], ["Te", "8j", 0.2206, 0.3414, 0.6877]], "relaxed_in": "r²SCAN+rVV10", "starting_structure": "a calculated one from the Alexandria database"}, "values": {"filled_shells": {"Cs 5p": {"electrons_per_atom": 6.0, "centre_eV": -9.05, "lower_mark_eV": -9.4, "upper_mark_eV": -8.9}, "Pa 6d": {"electrons_per_atom": 2.9, "centre_eV": null, "lower_mark_eV": null, "upper_mark_eV": -0.8}, "Pa 5f": {"electrons_per_atom": 1.7, "centre_eV": -1.04, "lower_mark_eV": -2.3, "upper_mark_eV": -0.2}, "Sn 5s": {"electrons_per_atom": 1.9, "centre_eV": -5.52, "lower_mark_eV": -8.5, "upper_mark_eV": -0.4}, "Sn 5p": {"electrons_per_atom": 1.8, "centre_eV": null, "lower_mark_eV": null, "upper_mark_eV": -1.7}, "Te 5s": {"electrons_per_atom": 1.7, "centre_eV": -10.51, "lower_mark_eV": -11.1, "upper_mark_eV": -8.4}, "Te 5p": {"electrons_per_atom": 4.6, "centre_eV": -1.88, "lower_mark_eV": -3.7, "upper_mark_eV": -0.8}}, "shares_within_0.3_eV_of_the_valence_band_top_percent": {"Te 5p": 54, "Sn 5s": 20, "Pa 5f": 18, "Pa 6d": 4, "Sn 5p": 1, "the rest": 3}, "shares_within_0.3_eV_of_the_conduction_band_bottom_percent": {"Pa 5f": 92, "Te 5p": 4, "Sn 5p": 2, "the rest": 2}, "shares_of_the_highest_filled_state_percent": {"Te 5p": 56, "Pa 5f": 21, "Sn 5s": 20, "the rest": 3}, "shares_of_the_lowest_empty_state_percent": {"Pa 5f": 96, "Sn 5p": 1, "the rest": 2}}, "ground_state": {"method": "r²SCAN+rVV10", "program": "our DFT code", "energy_above_hull_meV_per_atom": 0, "magnetic_order": "none"}, "notes_on_the_results": {"notes": ["Part of Pa 6d lies far down, among the s bands, which pull its lower mark down to −10.5 eV, and can pull its centre too, which comes out at −3.18 eV, so neither is given as a value.", "Part of Sn 5p lies far down, among the s bands, which pull its lower mark down to −9.8 eV, and can pull its centre too, which comes out at −3.36 eV, so neither is given as a value.", "The highest energy at which Cs 5p holds most of the states is −8.66 eV, and the next band begins 1.70 eV above that."]}, "run_times": {"this_property": ["Our DFT code, r²SCAN+rVV10 single point with density of states (12 atoms, 100 k-points, 567-point k-mesh for the density of states): 91 s on 16 vCPUs (Intel Xeon)."]}}